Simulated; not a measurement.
{"formula": "La2Co4GaAl", "space_group": "P-3m1", "property": "magnetocrystalline anisotropy and orbital moments", "method": {"name": "r²SCAN with spin–orbit coupling, in the projected form, by second variation, summed by tetrahedra", "program": "dft", "known_error": "On 20 ferromagnetic metals in our tests, given their measured structures and orders, it had the measured easy direction for 16 and the anisotropy constant within a factor of two for 10, but another order can reverse its sign. r²SCAN has no unique form for spins that can tilt. On 60 random magnets with small cells, in the DFT code but with smearing, older PAW data and coarser k-meshes, the spin–orbit part in its multicollinear form, which we trust less, differed from the projected form's by a median of 21%, and had the other sign for 6. In the projected form, second variation came within 10% of self-consistent runs for 56 of the 58 of those that had both."}, "notes": ["The anisotropy is for 0 K, and includes the dipolar energy. We haven't tested the orbital moments against measurements.", "An element's sites are numbered as they come in the structure.", "The remaining notes are on the crystal's structure and ground state.", "r²SCAN puts the magnetic metals Cr, Fe and Co too low in energy beside many of their compounds, so one that has been made can seem unstable, most of all where that element is among its competing phases.", "r²SCAN can give a metal moments that are too large, or that the real one lacks, and can choose the wrong order."], "values": {"anisotropy_constant_MJ_per_m3": -1.38, "anisotropy_energy_meV_per_magnetic_atom": -0.34, "easy_plane_at_right_angles_to": "c", "direction_is_clear_of_the_k_point_error": true, "field_that_turns_it_out_of_the_plane_T": 7.7, "spin_magnetisation_T": 0.45, "orbital_moments_μB": {"spins along c": {"La": 0.006, "Co1": 0.059, "Co2": 0.063, "Ga": -0.003, "Al": -0.003}, "spins along a": {"La": -0.015, "Co1": 0.081, "Co2": 0.084, "Ga": 0.004, "Al": 0.002}}}, "structure": {"cell": {"a": 4.202, "c": 10.277}, "sites": [["La", "2d", "1/3", "2/3", 0.2504], ["Co", "2d", "1/3", "2/3", 0.5176], ["Co", "2d", "1/3", "2/3", 0.9837], ["Ga", "1a", 0, 0, 0], ["Al", "1b", 0, 0, 0.5]], "relaxed_in": "r²SCAN", "starting_structure": "a calculated one from the Open Quantum Materials Database"}, "ground_state": {"method": "r²SCAN", "program": "dft", "energy_above_hull_meV_per_atom": 98, "magnetic_order": "ferromagnetic"}, "notes_on_the_results": {"notes": ["Spin–orbit coupling is added to the collinear state by second variation. In r²SCAN the spin moments within atomic spheres are La −0.06, Co1 1.65, Co2 1.69, Al −0.04 μB.", "The spins lie in the plane at right angles to c. Along c they cost 0.339 meV per magnetic atom more, so K = −1.38 MJ/m³, to within about 0.02 from the k-points and how they are summed.", "In meV per magnetic atom, the energy along a less that along c is made of −0.308 from spin–orbit coupling in second variation with smearing, −0.009 from removing the smearing and −0.022 from the dipolar fields between the atoms (without a sample's shape). Half the change in each element's spin–orbit energy is La −0.083, Co −0.220, Ga +0.006, Al +0.002. That splits what two elements cause together equally between them, and would add up to the first part if second order were exact.", "Orbital moments are means over a site's atoms, projected on orthogonalised (Löwdin) atomic orbitals, in second variation, and positive where parallel to the atom's spin.", "As a magnet it has no easy axis, and so no magnetic hardness.", "The dipolar part is summed over the spin density of the run without spin–orbit coupling. It leaves out each atom's field on itself, taking an atom to be all the points that lie nearest to it. With touching spheres as the atoms, it would be −0.024 meV per magnetic atom, in place of −0.022.", "In its projected form, r²SCAN sees the spin density only along the direction that is being tested, so a tilt of the spins away from that direction has no exchange field.", "The finest k-mesh has 1,944 points. The directions' energies are summed on it by tetrahedra, which have no smearing but converge more slowly with the k-mesh. The density, the spin and orbital moments and the elements' shares have a Gaussian smearing of 0.1 eV. The PAW data and the cutoff, of 561 eV, are the defaults of the DFT code."]}, "run_times": {"this_property": ["r²SCAN single point (8 atoms, 243 k-points, spin-polarised): 17 s on 4 vCPUs (Intel Xeon).", "NumPy and SciPy, dipolar sum over the spin density: 4 s on 4 vCPUs (Intel Xeon).", "r²SCAN single point with force-theorem magnetic anisotropy, continued from the converged state (8 atoms, 243 k-points, 1,944-point k-mesh for the non-self-consistent bands, spin-polarised): 2.1 min on 4 vCPUs (Intel Xeon).", "Together these used 9.9 vCPU-minutes."]}}